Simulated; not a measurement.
{"formula": "PuGa4", "space_group": "Imma", "property": "magnetic ground state among collinear orders", "method": {"name": "r²SCAN", "program": "dft", "known_error": "On compounds of Ce, Yb and the actinides in our tests, it told rightly whether a magnet has a net moment or is an antiferromagnet in 29 of 41, and gave moments to 30 of 43 that have no magnetic order."}, "notes": ["The moments are spins alone, and a site's is that within a sphere whose radius is about 0.4 of its atom's shortest bond.", "The values with spin–orbit coupling rest on a further run, with no atom moved and the spins started along c. All the others leave it out.", "A partly filled 5f shell has several states in r²SCAN, and a calculation can end in one that is up to 0.1 eV per atom above the lowest, with another gap and another ranking of the magnetic orders. In our tests, r²SCAN's volumes for metals with moments on plutonium ran from 6% too small to 10% too large.", "The moments on plutonium are the spins alone, without the orbital moment, which opposes the spin and is usually as large or larger. The real moments on plutonium, and their order, may be quite different, and in many such metals they vanish. With five 5f electrons plutonium's real moment is about 1 μB at most, and with six it is zero, so a larger spin here doesn't mean a larger real moment.", "The fillings of the 5f orbitals in these states weren't compared, so some of the difference between them may not be a coupling of the spins.", "DFT can miss strong correlation in the 5f bands of plutonium, so the real states at the Fermi level may be quite different.", "r²SCAN can give a metal moments that are too large, or that the real one lacks, and can choose the wrong order."], "caution": "Some of these results are doubtful; see the notes after them.", "structure": {"cell": {"a": 4.369, "b": 6.338, "c": 13.625}, "sites": [["Pu", "4e", 0, 0.25, 0.3848], ["Ga", "4a", 0, 0, 0], ["Ga", "4e", 0, 0.25, 0.6071], ["Ga", "8h", 0, 0.0382, 0.8017]], "relaxed_in": "r²SCAN", "starting_structure": "a measured one from the Crystallography Open Database"}, "values": {"magnetic_order": "antiferromagnetic", "kind_of_order_is_decided_in_this_method": true, "net_moment_μB_per_formula_unit": 0.0, "site_moments_μB": {"Pu": [5.0, -5.0]}, "with_spin_orbit": {"sizes_of_spin_moments_μB": {"Pu": 4.76}}, "without_it_on_the_same_k_points": {"sizes_of_spin_moments_μB": {"Pu": 5.0}}, "list_of_orders_from_another_structure_or_filling": [{"order": "the ground state's order (spins opposed in all of the Pu–Pu pairs at 4.32 Å and half at 4.44 Å)", "energy_meV_per_magnetic_atom": -82}, {"order": "spins opposed in half of the Pu–Pu pairs at 4.32 Å and half at 4.44 Å", "energy_meV_per_magnetic_atom": -81}, {"order": "spins opposed in half of the Pu–Pu pairs at 4.32 Å and all at 4.44 Å", "energy_meV_per_magnetic_atom": -73}, {"order": "spins opposed in all of the Pu–Pu pairs at 4.32 Å and all at 4.44 Å", "energy_meV_per_magnetic_atom": -72}, {"order": "parallel spins", "energy_meV_per_magnetic_atom": 0}]}, "ground_state": {"method": "r²SCAN", "program": "dft", "energy_above_hull_meV_per_atom": 19}, "notes_on_the_results": {"notes": ["By their coarse meshes of k-points, the list's energies can be several meV off.", "The runs in the list of orders had another structure, spin state or filling of the orbitals than the ground state, so their energies don't measure the coupling of its spins.", "Spins are opposed in all of the Pu–Pu pairs at 4.27 Å and in none at 4.37 Å. The spins form (011) layers 1.6 to 4.2 Å apart, two up and two down.", "This is the lowest state found from nine collinear starts. The list's distances and energies, per Pu, are from rougher runs with fewer k-points, on the structure to which parallel spins first relaxed. With the two compared states relaxed and with the full k-points, this state lies 61 meV per Pu below parallel spins. The list leaves out further states, from −56 up.", "Parallel spins gain 24 meV per Pu in another structure, to which an opposed order led, and the comparison allows for that. Much of that gain may come from another filling of the f orbitals, and not from the atoms' moves.", "In its magnetic order, a distortion strains the crystal by up to 0.2%, which is averaged out in the structure that is given.", "Spin–orbit coupling takes the ground state's density of states at the Fermi level from 0.47 to 0.60 per eV per atom."]}}